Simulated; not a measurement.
{"step": "CH3CH2CH2* → CH3CH2CH* + H*", "face": "Ru(0001)", "about": "Part of a network of reactions for the thermal atomic layer deposition of Ru on itself. The slab was cut from the crystal at rev-vdW-DF2's lattice (a = 2.711, c = 4.276 Å), and is 6.4 Å thick, with its lowest 50% of atoms held. In rev-vdW-DF2's tests of this slab with Cl, CO and an adatom, a finer k-mesh than the energies' moved an energy of adsorption by up to 0.01 eV (0.5%), a wider cell (where the site was the same) by 0.01 eV (0.6%), and more held layers by 0.07 eV (3.3%), where the percentages are of those energies' mean size.", "method": "Plane-wave PAW DFT in our DFT code. rev-vdW-DF2 made the structures and vibrations, from starts that learned potentials proposed, and r²SCAN+rVV10, optB88-vdW and RPBE are single points on those structures. optB88-vdW is close kin to rev-vdW-DF2, so their agreement shows little, and RPBE has no dispersion, so it binds large fragments too weakly. A star marks what is adsorbed. Each fragment is alone in its cell on a clean face, where a film that grows is crowded and rough. Energies are electronic, with no zero-point energy unless they say so. The slab is Ru64, with its lowest 32 atoms held, in a cell of 1.02 nm² by 25 Å, with a dipole correction. Its k-mesh is 2×2 shifted for structures and 3×3 shifted for energies, which are extrapolated from a Gaussian smearing of 0.2 eV. Each energy had a search for lower electronic states. rev-vdW-DF2's also tested for a magnet, and the other methods have spin only where it found one. Wavenumbers are with the slab held still, so by the reduced mass the stretch of a bond to one of its atoms is too low, by up to about half where that atom is much the lighter. Reactants and products are each at their lowest found, and apart, from runs that aren't among those timed here. Atoms count as bonded within 1.22 times the sum of their covalent radii plus 0.1 Å, and hollows of different stacking aren't told apart.", "search": "The learned potential PET-MAD began 18 scans and 40 guesses with the bonds half made, and refined the lowest, which it also tried at 24 other places. Another learned potential climbed from 32 copies of the lowest tops. DFT tried 4 of the lowest paths, and a lower one may exist. Moves between sites and conformers are taken to be faster than the step. One calculator jumped between all these structures, which is the likely cause of any warning on its trajectory's energy.", "known_errors": ["Against 15 barriers of small molecules on Ru, Rh, Ir and NiAl, derived from measurements (three are those of functionals that match molecular beams, one of them RPBE), the mean absolute error was 0.41 eV (46% of the mean size) in rev-vdW-DF2, 0.50 (55%) in r²SCAN+rVV10, 0.35 (39%) in optB88-vdW and 0.16 (18%) in RPBE. On average rev-vdW-DF2 put the 7 from the gas 0.56 eV (77%) too low, the 5 splittings on the surface 0.29 eV (31%) too low and the 3 recombinations 0.28 eV (22%) too high. In rev-vdW-DF2, 29 differences between them of over 0.2 eV (0.87 on average) were 58% off, and 86% had the right sign. So rev-vdW-DF2 missed our pass mark (0.2 eV and 25%, with differences under 50% off and 85% right in sign). RPBE met it. Trends between faces are barely tested. No measured case had a halogen, a precursor or a large ligand, or was on Mo or a silicide.", "A random 162 steps were searched again on PET-MAD alone, about three times as hard and from another seed. In rev-vdW-DF2 its top was over 0.1 eV lower (about 14% of a typical barrier) in 24, and that much higher in 11. Only 10 of the lower ones were converged saddles that lead to the products, and those were at most 0.5 eV lower.", "As a test of the program alone, VASP made r²SCAN+rVV10 single points on the same structures for 1099 steps of smaller fragments without spin. Its barriers differed from our DFT code's by a mean 0.004 eV (0.6% of their mean size), and by at most 0.03."], "outcome": "The top is a saddle that was converged on DFT's forces, with a negative curvature along its mode. DFT relaxations from its two sides gave the structures before and after it. Those could stop at 0.05 eV/Å, so either may be a shelf and no true minimum.", "top_above_the_reactants_eV": {"rev-vdW-DF2": 0.22, "r²SCAN+rVV10": 0.25, "optB88-vdW": 0.25, "RPBE": 0.09, "range": "0.16 eV, 79% of their mean size (0.03 eV without RPBE)"}, "reaction_energy_eV": {"rev-vdW-DF2": -0.47, "r²SCAN+rVV10": -0.5, "optB88-vdW": -0.45, "RPBE": -0.56, "range": "0.11 eV, 22% of their mean size (0.05 eV without RPBE)", "signs": "agree"}, "rates": {"about": "By transition-state theory, at kT/h over the highest in free energy of the top and the two sides, with no tunnelling, diffusion or count of equivalent paths. Where two fragments meet, a constant is per site, and is to be multiplied by both coverages. The adsorbate's atoms vibrate harmonically on a rigid slab, with imaginary modes and those under 50 cm⁻¹ raised to that, which understates the entropy of what is loosely bound.", "°C": [200, 300, 400], "forward": {"rev-vdW-DF2_zero_point_change_to_the_top_eV": -0.1, "rev-vdW-DF2_prefactor_over_the_top_at_300_°C_per_s": "9.6e+12", "log10_rate_constant_per_s": {"rev-vdW-DF2": [11.6, 11.9, 12.1], "r²SCAN+rVV10": [11.3, 11.6, 11.9], "optB88-vdW": [11.3, 11.7, 11.9], "RPBE": [13.0, 13.1, 13.1], "range": [1.7, 1.5, 1.2], "range_without_RPBE": [0.3, 0.3, 0.2]}}, "backward": {"rev-vdW-DF2_zero_point_change_to_the_top_eV": 0.02, "rev-vdW-DF2_prefactor_over_the_top_at_300_°C_per_s": "7.3e+12", "log10_rate_constant_per_s": {"rev-vdW-DF2": [5.2, 6.6, 7.6], "r²SCAN+rVV10": [4.7, 6.1, 7.2], "optB88-vdW": [5.3, 6.6, 7.6], "RPBE": [5.7, 7.0, 7.9], "range": [1.0, 0.9, 0.7], "range_without_RPBE": [0.6, 0.5, 0.4]}}}, "in_rev-vdW-DF2": {"apart": {"CH3CH2CH2*": "C to 3 Ru; C to 1 Ru; H to 1 Ru", "CH3CH2CH*": "C to 3 Ru; H to 1 Ru", "H*": "H to 3 Ru"}, "along_the_path": {"before": {"eV_against_the_top_on_the_structures_mesh": -0.19, "parting_C1–H2_Å": 1.17, "bonded": "C to 3 Ru; H to 1 Ru (×2)"}, "top": {"eV_against_the_top_on_the_structures_mesh": 0.0, "parting_C1–H2_Å": 1.54, "bonded": "C to 3 Ru; H to 1 Ru (×2)"}, "after": {"eV_against_the_top_on_the_structures_mesh": -0.69, "parting_C1–H2_Å": 3.11, "bonded": "C to 3 Ru; H to 3 Ru; H to 1 Ru"}}, "at_the_top": {"bonds_to_the_slab_Å": {"C1–Ru(s)": [2.11, 2.14, 2.25], "H2–Ru(s)": [1.66], "H3–Ru(s)": [1.82]}, "own_bonds_Å": {"C1–H3": 1.21, "C1–C4": 1.54, "C4–C7": 1.53}, "bader_charge_e": -0.32, "bader_charges_e": {"C1": -0.38, "C4": 0.07, "C7": 0.02}, "work_function_eV": {"clean": 5.3, "with_it": 4.68}, "d_band_centre_of_the_bonded_atoms_when_clean_eV": -1.46, "largest_move_of_a_slab_atom_Å": 0.08, "wavenumbers_cm-1": "752i 60 88 124 228 249 266 345 480 553 768 780 878 1007 1025 1047 1236 1266 1359 1409 1442 1443 1509 1868 1892 2929 2938 2967 3002 3017", "structure_Å": "C1 0.00 0.00 1.55; H2 0.29 1.50 1.72; H3 1.12 -0.42 1.77; C4 -0.59 -0.14 2.96; H5 -0.74 -1.22 3.15; H6 -1.58 0.33 2.97; C7 0.30 0.46 4.05; H8 -0.15 0.31 5.04; H9 0.44 1.54 3.90; H10 1.30 -0.01 4.06; Ru(s) -1.27 -0.82 0.07; Ru(s) 1.45 -0.82 0.03; Ru(s) 0.09 1.55 0.07"}}, "run_times": ["a search for a fragment's poses with the learned potential PET-MAD (74 atoms): 162 s on 16 vCPUs (AMD EPYC).", "a search for a step's saddles with the learned potential PET-MAD (74 atoms): 221 s on 16 vCPUs (AMD EPYC).", "rev-vdW-DF2 search for a saddle and its ends in our DFT code, with the learned potential PET-MAD choosing the steps, 2 runs (74 atoms): 283 to 542 s each on 16 vCPUs (AMD EPYC).", "rev-vdW-DF2 relaxation of a slab in our DFT code (64 atoms): 29 s on 16 vCPUs (AMD EPYC).", "rev-vdW-DF2 single point on a slab in our DFT code, with a search for lower electronic states, 3 runs (64 to 74 atoms): 18 to 319 s each on 16 vCPUs (AMD EPYC).", "r²SCAN+rVV10 single point on a slab in our DFT code, with a search for lower electronic states, 2 runs (64 to 74 atoms): 115 to 123 s each on 16 vCPUs (AMD EPYC).", "optB88-vdW single point on a slab in our DFT code, with a search for lower electronic states, 2 runs (64 to 74 atoms): 35 to 58 s each on 16 vCPUs (AMD EPYC).", "RPBE single point on a slab in our DFT code, with a search for lower electronic states, 2 runs (64 to 74 atoms): 31 to 53 s each on 16 vCPUs (AMD EPYC).", "searches for saddles and their ends with a learned potential, and not DFT (74 atoms): 14 s on one shared H100.", "rev-vdW-DF2 force constants of an adsorbate by finite differences in our DFT code, 2 runs (74 atoms): 368 to 395 s each on 16 vCPUs (AMD EPYC)."]}